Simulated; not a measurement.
{"formula": "Co3MnSe4", "space_group": "P-43m", "property": "effective masses", "method": {"name": "r²SCAN without spin–orbit coupling or phonons, as the bare bands' conductivity masses, averaged over each edge's carriers at 300 K", "program": "The DFT code and BoltzTraP2 26.3.1", "known_error": "We have no test on magnets, whose masses depend strongly on the functional."}, "notes": ["The distance to the next band is the least at one k-point, among the states within 0.1 eV of the edge.", "The masses are averaged over magnetic domains.", "The moments are held in their order, which a real crystal may have lost at 300 K. Another order, even of nearly the same energy, can halve or double a heavy mass.", "The remaining notes are on the crystal's structure and ground state.", "r²SCAN's large moments can open a gap in a chalcogenide or pnictide of Fe, Co or Ni that is really a metal, as FeSe is, though a real gap may also be over twice as wide.", "r²SCAN can choose the wrong magnetic order, or give one to a crystal that really has none."], "caution": "Some of these results are doubtful; see the notes after them.", "values": {"electron_mass_mₑ": 1.4, "electron_density_of_states_mass_mₑ": 1.3, "effective_density_of_conduction_states_at_300_K_per_cm3": 3.5e+19, "distance_to_the_next_conduction_band_of_its_spin_eV": 0.09, "hole_mass_mₑ": 2.2, "hole_density_of_states_mass_mₑ": 2.0, "effective_density_of_valence_states_at_300_K_per_cm3": 6.9e+19, "distance_to_the_next_valence_band_of_its_spin_eV": 0.18}, "structure": {"cell": {"a": 5.556}, "sites": [["Co", "3c", 0, 0.5, 0.5], ["Mn", "1b", 0.5, 0.5, 0.5], ["Se", "4e", 0.244, 0.244, 0.244]], "relaxed_in": "r²SCAN", "starting_structure": "a calculated one from the Alexandria database"}, "ground_state": {"method": "r²SCAN", "program": "dft", "energy_above_hull_meV_per_atom": 66, "magnetic_order": "antiferromagnetic"}, "notes_on_the_results": {"notes": ["The gap of these bands, 0.26 eV, is well under HSE06's, 1.67, but HSE06 can overstate the gaps of such compounds, so either may be the nearer.", "The real crystal may be a metal, without these band edges.", "The magnetic cell is twice as large as the crystal's primitive cell. That folds the bands, so the next band can be the same one, brought from another wavevector.", "The remaining notes are on the crystal's structure and ground state.", "In its magnetic order, a distortion strains the crystal by up to 1.8% and shifts atoms by up to 0.06 Å, which is averaged out in the structure that is given."]}, "run_times": {"this_property": ["r²SCAN single point with band energies, 5 runs (16 atoms, 432 k-points, spin-polarised): from 1.8 min (bands at 53 k-points) to 4.3 min (bands at 290 k-points) on 16 vCPUs (AMD EPYC), summing to 16 min.", "BoltzTraP2, band interpolation and Boltzmann transport (16 atoms, 10 bands, 562 irreducible k-points): 9 s on 4 vCPUs (AMD EPYC).", "Together these used 4.3 vCPU-hours."]}}